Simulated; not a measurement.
{"formula": "Mg3Mo2Al18", "space_group": "Fd-3m", "property": "surface energy and work function", "of": {"face": "(1 0 0)", "terminations": ["Mg (out of MgAl4), with 4 Al at 0.96 Å beneath it as cut", "2 Al, with 4 Al (out of MgAl4) at 0.75 Å and 2 Al at 1.49 Å beneath it as cut"]}, "method": {"name": "r²SCAN on a slab", "program": "dft", "known_error": "In our r²SCAN tests, work functions were 0.2 eV too low on average and up to 0.7 (37 faces of 16 crystals), and five elements' mean surface energies within 21% of measurement; compounds' are untested."}, "notes": ["The surface stress is rough: in our test on one face of a metal, it went from 0.8 to 1.9 N/m with the mesh and the thickness.", "The cut isn't flat, but goes round some atoms.", "The cut breaks 24.5 Al–Al (2.70 to 2.96 Å), 18.9 Mg–Al (3.10 to 3.20 Å), 5.7 Mo–Al (2.59 to 2.84 Å) and 1.9 Mg–Mg (3.15 Å) bonds per nm², for the two new faces together.", "The slab's two sides differ, so its energy and stress are their means, and any pair of numbers is in the order of the terminations.", "The slab is bare and stoichiometric. A learned potential (PET-OMat) chose its cut and starting positions, from which r²SCAN relaxed it, with its middle held. A reconstruction may have been missed, and no other thickness was tried."], "structure": {"origin_choice": 2, "cell": {"a": 14.565}, "sites": [["Mg", "8a", 0.125, 0.125, 0.125], ["Mg", "16c", 0, 0, 0], ["Mo", "16d", 0.5, 0.5, 0.5], ["Al", "48f", 0.4837, 0.125, 0.125], ["Al", "96g", 0.0588, 0.0588, 0.3238]], "relaxed_in": "r²SCAN", "starting_structure": "a calculated one from the Materials Project", "slab": {"atoms": 92, "thickness_A": 14.6, "surface_cell": {"a": 10.3, "b": 10.3, "gamma": 90.0}}}, "values": {"mean_surface_energy_J_per_m2": 1.17, "work_function_eV": [4.19, 4.57], "mean_tensile_surface_stress_averaged_over_directions_N_per_m": 2.4, "outer_atoms_move_out_from_slab_middle_A": [{"Mg": -0.27}, {"Al": 0.02}]}, "ground_state": {"method": "r²SCAN", "program": "dft", "energy_above_hull_meV_per_atom": 0, "magnetic_order": "none"}, "notes_on_the_results": {"notes": ["Another cut of this face gives 1.19 J/m², as the mean of its two sides."]}, "run_times": {"this_property": ["The learned potential PET-OMat, first guess at the structure, which DFT may not use (46 atoms): 10 s on 4 vCPUs (AMD EPYC).", "The learned potential PET-OMat, screening and relaxations of candidate slabs, 4 runs: from 86 s (at most 112 atoms, 1 face) to 5.0 min (at most 200 atoms, 4 faces) on 16 vCPUs (AMD EPYC), summing to 10 min.", "r²SCAN relaxation in a fixed cell, 7 runs (92 atoms, cell with vacuum): from 46 s (16 k-points, 5 steps) to 2.2 min (12 k-points, 9 steps) on 16 vCPUs (AMD EPYC), summing to 9.9 min.", "r²SCAN single point, 10 runs: from 55 s to 2.0 min (both of those: 92 atoms, 36 k-points, cell with vacuum) on 16 vCPUs (AMD EPYC), summing to 14 min.", "Together these used 9.1 vCPU-hours.", "These runs were for 7 cuts of its faces together."]}}